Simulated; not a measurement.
{"formula": "TeO2", "space_group": "C2", "property": "infrared spectrum", "method": {"name": "r²SCAN, from the harmonic vibrations at Γ and the Born charges", "program": "dft", "known_error": "In our tests of r²SCAN on 200 measured infrared and Raman lines of 41 crystals, half of the frequencies were within 1.6% and nine in ten within 7%, soft ones worst, but no intensity was compared with a measurement."}, "notes": ["By symmetry, the optical modes are 7A + 8B, seen in both Raman and infrared spectra.", "Only a few kinds of bond are examined in naming a mode's motion, so it may also stretch others.", "The lines are at their harmonic, transverse frequencies. Stability away from Γ wasn't calculated. Intensities are areas, averaged over directions and for a mole of the formula as it's written. A relative one has the largest as 100. Brackets give the direction of the field that is absorbed. Only the main shares of the kinetic energy are given.", "The values leave out spin–orbit coupling.", "The remaining notes are on the crystal's structure and ground state.", "The gap in r²SCAN is typically 20 to 30% too narrow, by our tests."], "structure": {"cell": {"a": 7.683, "b": 4.657, "c": 5.363, "beta": 95.55}, "sites": [["Te", "4c", 0.1365, 0, 0.2728], ["O", "2a", 0, 0.7901, 0], ["O", "2b", 0, 0.7952, 0.5], ["O", "4c", 0.1959, 0.214, 0.6871]], "relaxed_in": "r²SCAN", "starting_structure": "a calculated one from the Alexandria database"}, "values": {"infrared_active_lines": 15, "strongest_line_cm-1": 650, "its_intensity_km_per_mol": 671, "total_intensity_km_per_mol": 2897, "highest_polar_longitudinal_frequency_cm-1": 791, "lines": [{"frequency_cm-1": 104, "symmetry": "B (⊥ b)", "relative_intensity": 21, "raman_active": true, "kinetic_energy": "Te 76%, O 24%"}, {"frequency_cm-1": 157, "symmetry": "A (∥ b)", "relative_intensity": 2, "raman_active": true, "kinetic_energy": "Te 82%, O 18%"}, {"frequency_cm-1": 176, "symmetry": "B (⊥ b)", "relative_intensity": 17, "raman_active": true, "kinetic_energy": "O 98%"}, {"frequency_cm-1": 181, "symmetry": "A (∥ b)", "relative_intensity": 4, "raman_active": true, "kinetic_energy": "Te 67%, O 33%"}, {"frequency_cm-1": 201, "symmetry": "A (∥ b)", "relative_intensity": 0, "raman_active": true, "kinetic_energy": "O 75%, Te 25%"}, {"frequency_cm-1": 238, "symmetry": "B (⊥ b)", "relative_intensity": 71, "raman_active": true, "kinetic_energy": "O 86%"}, {"frequency_cm-1": 257, "symmetry": "A (∥ b)", "relative_intensity": 6, "raman_active": true, "kinetic_energy": "O 92%"}, {"frequency_cm-1": 281, "symmetry": "B (⊥ b)", "relative_intensity": 37, "raman_active": true, "kinetic_energy": "O 79%, Te 21%"}, {"frequency_cm-1": 322, "symmetry": "B (⊥ b)", "relative_intensity": 21, "raman_active": true, "kinetic_energy": "O 88%"}, {"frequency_cm-1": 480, "symmetry": "A (∥ b)", "relative_intensity": 8, "raman_active": true, "kinetic_energy": "O 86%"}, {"frequency_cm-1": 522, "symmetry": "A (∥ b)", "relative_intensity": 26, "raman_active": true, "kinetic_energy": "O 83%, Te 17%", "motion": "stretches Te–O"}, {"frequency_cm-1": 574, "symmetry": "B (⊥ b)", "relative_intensity": 79, "raman_active": true, "kinetic_energy": "O 98%", "motion": "stretches Te–O"}, {"frequency_cm-1": 650, "symmetry": "B (⊥ b)", "relative_intensity": 100, "raman_active": true, "kinetic_energy": "O 92%", "motion": "stretches Te–O"}, {"frequency_cm-1": 692, "symmetry": "A (∥ b)", "relative_intensity": 36, "raman_active": true, "kinetic_energy": "O 93%", "motion": "stretches Te–O"}, {"frequency_cm-1": 782, "symmetry": "B (⊥ b)", "relative_intensity": 2, "raman_active": true, "kinetic_energy": "O 95%", "motion": "stretches Te–O"}]}, "ground_state": {"method": "r²SCAN", "program": "dft", "energy_above_hull_meV_per_atom": 35, "magnetic_order": "none"}, "notes_on_the_results": {"notes": ["The Born charges, as means over directions and each element's atoms, are 4.39 for Te and −2.19 for O. A line's dipole needn't follow from the mean Born charges, since their principal values run from 2.90 to 5.91 for Te and from −4.75 to −0.94 for O.", "The remaining notes are on the crystal's structure and ground state.", "The crystal lies 35 meV per atom above another structure of this formula, a measured one (COD 1520934) in space group P2_12_12_1.", "Another structure of this formula, a measured one (COD 1530871) in space group P4_32_12, lies 34 meV per atom below the crystal."]}, "run_times": {"this_property": ["r²SCAN DFPT Γ-point phonons, permittivity and Born charges with their ground state (6 atoms, 90 k-points, further k-points of its own for the field's response): 18 s on 16 vCPUs (AMD EPYC)."]}}